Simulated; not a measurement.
{"formula": "Ti3Co4Ge4", "space_group": "Immm", "property": "magnetic ground state among collinear orders", "method": {"name": "r²SCAN", "program": "dft", "known_error": "On metals of V to Ni other than oxides and halides in our tests, it told rightly whether a magnet has a net moment or is an antiferromagnet in 82 of 96, made strong magnets' net moments 14% too large on average, and gave moments to 13 of 22 that have no magnetic order. Its competing phases and elements may have used any of our builds. Put on one zero, their energies agreed within 0.13 meV per atom in nine of ten, but about one magnetic run in fifty ended in another state."}, "notes": ["The moments are spins alone, and a site's is that within a sphere whose radius is about 0.4 of its atom's shortest bond.", "A label such as Ti1 counts that element's sites, in the structure's order.", "r²SCAN puts the magnetic metals Cr, Fe and Co too low in energy beside many of their compounds, so one that has been made can seem unstable, most of all where that element is among its competing phases.", "Plain r²SCAN's moments in the antiferromagnetic metals that we tested were about right where the measured ones are large, but 1 to 2 μB too high where those are about 2 μB or less. Plain r²SCAN also gives moments, small or large, to many metals that have no magnetic order."], "caution": "Some of these results are doubtful; see the notes after them.", "values": {"magnetic_order": "antiferromagnetic", "kind_of_order_is_decided_in_this_method": true, "net_moment_μB_per_formula_unit": 0.0, "site_moments_μB": {"Ti1": [0.44, -0.44], "Ti2": [0.04, -0.04], "Co": [1.0, -1.0, 0.91, -0.91]}, "list_of_orders": [{"order": "the ground state's order (spins opposed in none of the Co–Co pairs at 2.57 Å, half at 2.69 Å, all of the Co–Ti1 pairs at 3.16 Å and none of the Co–Co pairs at 4.39 Å)", "energy_meV_per_magnetic_atom": -16.6}, {"order": "parallel spins (0.1 μB on Ti)", "energy_meV_per_magnetic_atom": 0}, {"order": "spins opposed in none of the Co–Co pairs at 2.57 Å, half at 2.69 Å and none at 4.39 Å (no moment on Ti)", "energy_meV_per_magnetic_atom": 8.5}, {"order": "spins opposed in all of the Co–Co pairs at 2.57 Å, none at 2.69 Å and all at 4.39 Å (no moment on Ti)", "energy_meV_per_magnetic_atom": 9.5}]}, "structure": {"cell": {"a": 3.74, "b": 6.471, "c": 12.446}, "sites": [["Ti", "2a", 0, 0, 0], ["Ti", "4j", 0.5, 0, 0.3727], ["Co", "8l", 0, 0.3006, 0.323], ["Ge", "4h", 0, 0.199, 0.5], ["Ge", "4i", 0, 0, 0.2171]], "relaxed_in": "r²SCAN", "starting_structure": "a calculated one from the Alexandria database"}, "ground_state": {"method": "r²SCAN", "program": "dft", "energy_above_hull_meV_per_atom": 53}, "notes_on_the_results": {"notes": ["By their coarse meshes of k-points, the list's energies can be several meV off.", "Spins are parallel out to 2.58 Å, and opposed in half of the Co–Co pairs at 2.69 Å and in none at 3.74 Å. The spins form (011) layers 1.4 to 2.2 Å apart, three up and three down.", "This is the lowest state found from 18 collinear starts. The list's distances and energies, per Co, are from rougher runs with fewer k-points, on the structure relaxed from parallel spins. With the two compared states relaxed and with the full k-points, this state lies 17.9 meV per Co below parallel spins. The list leaves out further states, from +9.3 up."]}}